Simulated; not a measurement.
{"formula": "Ba2AgBi", "space_group": "Fm-3m", "property": "relaxed structure and formation energy", "method": {"name": "r²SCAN+rVV10", "program": "dft", "known_error": "On compounds with a large volume per atom in our tests, it missed measured formation enthalpies by 0.06 eV per atom and volumes by 1.7% on average. Its competing phases and elements may have used one too. Put on one zero, their energies agreed within 0.13 meV per atom in nine of ten, but about one magnetic run in fifty ended in another state."}, "notes": ["A learned potential took the relaxation's first steps, and DFT finished it. No distortion of lower symmetry was looked for, except any that an order of spins or orbitals brings, so the crystal may be unstable against one.", "The values with spin–orbit coupling rest on a further run, with no atom moved. All the others leave it out.", "The hull is built from a list of measured and predicted phases of these elements, in the same method. Most of those were relaxed by a learned potential and then loosely by DFT, which in a few left the potential's cell as it was.", "In our tests the cohesive energies of 22 transition metals missed by 0.4 eV per atom on average, and a compound carries its elements' errors in proportion.", "Without spin–orbit coupling, which lowers free atoms of Tl, Pb, Bi and Po, the cohesive energy is too high.", "The formation energy is relative to bcc Ba, fcc Ag and rhombohedral Bi.", "Our list of phases has no other structure of this formula, so none was compared.", "The relaxed crystal is itself among the listed phases, one from the Materials Project."], "caution": "Some of these results are doubtful; see the notes after them.", "values": {"formation_energy_eV_per_atom": -0.79, "energy_above_hull_meV_per_atom": 48, "cohesive_energy_eV_per_atom": 3.33, "band_gap_eV": 0.27, "gap_is_direct": false, "least_direct_gap_eV": 0.69, "density_g_per_cm3": 6.76, "volume_Å3_per_atom": 36.34, "magnetic_order": "none", "formation_energy_with_spin_orbit_eV_per_atom": -0.784, "band_gap_with_spin_orbit_eV": 0.22, "least_direct_gap_with_spin_orbit_eV": 0.63, "dimensions_of_bonding": 3, "is_polar": false, "nearest_neighbours_Å": {"Ba–Ag": 3.61, "Ba–Bi": 3.61}, "neighbours": {"Ba": "4 Bi at 3.61 Å, 4 Ag at 3.61 Å and 6 Ba at 4.17 Å", "Ag": "8 Ba at 3.61 Å [cube]", "Bi": "8 Ba at 3.61 Å [cube]"}, "lowest_mixture_of_other_formulas": [{"formula": "Ba5Bi3", "space_group": "P6_3/mcm", "share_of_atoms": 0.667, "formation_energy_eV_per_atom": -1.155, "structure_is_from": "the Materials Project"}, {"formula": "BaAg2", "space_group": "Imma", "share_of_atoms": 0.167, "formation_energy_eV_per_atom": -0.259, "structure_is_from": "the Materials Project"}, {"formula": "BaAg5", "space_group": "P6/mmm", "share_of_atoms": 0.167, "formation_energy_eV_per_atom": -0.147, "structure_is_from": "the Materials Project"}], "energy_above_that_mixture_meV_per_atom": 48}, "structure": {"cell": {"a": 8.346}, "sites": [["Ba", "8c", 0.25, 0.25, 0.25], ["Ag", "4a", 0, 0, 0], ["Bi", "4b", 0.5, 0.5, 0.5]], "relaxed_in": "r²SCAN+rVV10", "before_relaxation": {"source": "a calculated one from the Alexandria database", "space_group": "Fm-3m", "cell": {"a": 8.486}, "sites": [["Ba", "8c", 0.25, 0.25, 0.25], ["Ag", "4a", 0, 0, 0], ["Bi", "4b", 0.5, 0.5, 0.5]]}}, "notes_on_the_results": {"notes": ["With a gap as narrow as this crystal's, r²SCAN+rVV10 can put the wrong valley lowest, as it does in Ge.", "No moments survive from a start with parallel spins.", "The band gap is indirect, from a point near k = (0.38, 0.38, 0.38) to a point near k = (0.43, 0, 0). The least direct gap lies at a point near k = (0.44, 0, 0). Here k is in the reciprocal axes of the conventional cell.", "Spin–orbit coupling changes the gap little, and narrows the direct gaps little on average, so the bands are taken not to be inverted by it.", "In r²SCAN+rVV10, a gap as narrow as this crystal's is often half the real one, or less."]}, "run_times": {"relaxation_and_ground_state": ["The learned potential PET-MAD, first guess at the structure, which DFT may not use (4 atoms): 12 s on 4 vCPUs (AMD EPYC).", "r²SCAN+rVV10 single point, 5 runs (4 atoms): from 5 s (5×5×5 k-mesh, light settings) to 9 s (4×4×4 k-mesh, spin-polarised) on 4 vCPUs (AMD EPYC), summing to 35 s.", "r²SCAN+rVV10 relaxation, 2 runs (4 atoms): 8 s (5×5×5 k-mesh, 5 steps) and 9 s (7×7×7 k-mesh, 3 steps) on 4 vCPUs (AMD EPYC).", "r²SCAN+rVV10 single point with band energies, 3 runs (4 atoms, 6×6×6 k-mesh): from 7 s (bands at 20 k-points) to 9 s (bands at 49 k-points) on 4 vCPUs (AMD EPYC), summing to 24 s.", "r²SCAN+rVV10+SOC single point with band energies (4 atoms, 5×5×5 k-mesh, bands at 11 k-points): 13 s on 4 vCPUs (AMD EPYC).", "r²SCAN+rVV10+SOC single point with band energies (4 atoms, 5×5×5 k-mesh, with a search for the band edges over many further k-points): 6 s on 16 vCPUs (AMD EPYC).", "Together these used 8.3 vCPU-minutes."]}}